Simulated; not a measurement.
{"material": "amorphous Sb₆Se₉₄", "nominal_atomic_percent": {"Sb": 6.0, "Se": 94.0}, "how_its_cells_were_made": "A learned potential (a NEP) cooled 6 melts of about 100 atoms (starting temperature 1200 K) at 0.7 K/ps, under 0.3 GPa, and another, PET-MAD, annealed them. VASP, in r²SCAN+rVV10 without spin, then relaxed each glass's atoms and volume at 0 K. The melts were cooled under a load, which was chosen to bring six trial glasses near their measured densities. So fast a quench leaves more disorder than a real glass has, and the composition may really crystallise or unmix.", "cell": "Number 6 of 6. One cell's values scatter about the glass's.", "atoms_in_the_cell": {"Sb": 6, "Se": 94}, "structure": {"method": "A learned potential's quench, last relaxed in r²SCAN+rVV10 by our DFT code.", "cubic_cell_side_angstrom": 14.531, "positions_angstrom": {"Sb": [[3.66, 1.45, 5.09], [6.13, 14.29, 8.77], [14.45, 2.01, 9.45], [5.51, 3.78, 7.39], [14.06, 9.26, 4.07], [2.79, 3.06, 1.39]], "Se": [[0.03, 10.16, 9.04], [2.76, 7.16, 14.33], [14.42, 1.79, 14.16], [10.76, 6.32, 8.52], [10.85, 12.61, 7.42], [1.5, 5.79, 1.37], [0.14, 0.56, 5.9], [10.9, 2.75, 8.68], [10.43, 5.26, 5.1], [9.75, 1.13, 11.53], [5.51, 12.11, 11.27], [11.08, 8.57, 9.04], [12.18, 0.76, 9.23], [1.5, 4.88, 7.18], [3.96, 9.83, 6.96], [12.44, 5.45, 2.05], [14.51, 8.85, 1.53], [8.57, 4.5, 3.92], [5.12, 4.26, 1.14], [11.03, 12.16, 10.92], [3.45, 2.19, 7.65], [12.83, 9.46, 7.65], [10.36, 4.48, 13.62], [6.98, 8.03, 4.28], [1.25, 13.8, 2.14], [8.54, 12.86, 0.29], [13.94, 7.23, 11.69], [13.45, 5.64, 10.08], [8.11, 11.69, 3.61], [5.06, 4.03, 10.39], [3.29, 10.73, 3.25], [5.42, 13.6, 13.15], [2.17, 12.66, 9.65], [14.3, 14.22, 13.27], [13.4, 3.6, 11.29], [0.36, 6.91, 7.02], [5.16, 10.76, 0.09], [14.48, 12.6, 8.97], [12.23, 1.09, 5.6], [6.67, 10.27, 4.84], [4.55, 9.1, 12.98], [9.07, 6.28, 6.86], [12.28, 3.41, 3.23], [3.71, 12.18, 6.75], [6.2, 2.15, 1.36], [10.39, 2.36, 2.28], [3.81, 5.57, 12.92], [2.89, 6.11, 10.68], [7.91, 1.74, 12.88], [4.41, 9.58, 9.26], [10.61, 6.61, 12.69], [6.85, 12.88, 1.96], [8.49, 6.04, 2.06], [2.16, 11.93, 11.92], [3.34, 8.37, 3.5], [11.35, 0.65, 0.91], [9.22, 1.98, 7.32], [11.52, 9.68, 3.5], [5.28, 13.23, 5.35], [10.79, 13.86, 12.61], [7.29, 13.59, 6.53], [4.28, 0.85, 1.91], [0.11, 12.82, 5.54], [7.47, 2.0, 8.94], [7.53, 12.67, 10.25], [8.25, 4.72, 0.14], [3.91, 5.36, 4.15], [6.9, 6.83, 8.82], [7.06, 5.23, 10.54], [9.43, 11.03, 6.44], [8.04, 9.43, 13.18], [5.4, 7.8, 2.53], [13.99, 5.1, 0.33], [13.58, 10.46, 12.83], [14.03, 12.66, 3.23], [13.97, 10.99, 0.51], [2.2, 13.87, 13.16], [2.22, 3.65, 4.07], [4.11, 5.99, 6.38], [10.47, 13.13, 1.62], [6.41, 7.66, 13.13], [11.18, 8.01, 14.47], [0.3, 1.39, 2.1], [9.1, 9.01, 0.67], [13.99, 3.53, 7.41], [11.25, 13.64, 5.24], [13.97, 6.74, 4.8], [5.93, 2.54, 5.02], [10.51, 9.1, 5.53], [5.79, 1.13, 12.05], [11.2, 10.37, 12.4], [6.68, 9.1, 9.46], [3.01, 11.13, 0.97], [1.55, 7.99, 10.94]]}}, "density": {"method": "The volume that VASP's r²SCAN+rVV10 gave after the learned potential's quench.", "known_error": "It was about 4% under the measured density in 32 chalcogenide glasses and films.", "g_per_cm3": 4.41}, "thermal_conductivity": {"method": "Calculated by the harmonic theory of Allen and Feldman, in r²SCAN+rVV10 without spin, by our plane-wave PAW DFT code. That relaxed the cell's atoms again at its volume, to 0.003 eV/Å, and found its force constants by perturbation theory, at 300 eV and Γ. They were interpolated to 4×4×4 wavevectors, with the long-ranged forces of the Born charges. A mode's diffusivity sums its couplings to the others by the heat flux, and we gave that sum's delta function a Gaussian's standard deviation of 0.33 meV, which is four spacings of the lower half of the modes. The modes have Bose–Einstein statistics, and the structure is frozen at every temperature. Anharmonicity, the long free paths of sound waves, any electrons' heat and a film's interfaces are left out.", "known_error": "It usually reads low, and it failed its check on changes. For about 35 chalcogenide glasses and films at room temperature, it gave a median of about 0.75 of the measured value, and 0.6 to 1.15 for eight in ten. Most bulk selenides read about 0.7, as did Ge₂Sb₂Te₅, the best-measured film, while one laboratory's films and two Te-rich glasses mostly read high. It followed the changes among bulk Ge–Ga–Se glasses, but among like tellurides it did worse than assuming none. Other temperatures are unchecked, and many such glasses soften or crystallise below 600 K.", "at_300_k_w_per_m_k": 0.135, "along_x_y_and_z_at_300_k_w_per_m_k": [0.127, 0.144, 0.134], "by_temperature_w_per_m_k": {"100 K": 0.126, "150 K": 0.131, "200 K": 0.133, "250 K": 0.134, "300 K": 0.135, "400 K": 0.136, "500 K": 0.136, "600 K": 0.136}}, "dielectric_response": {"method": "Perturbation theory in r²SCAN+rVV10 by our DFT code, on one shifted k-point, with the ions' part from the harmonic modes at Γ. One soft mode can dominate that part in a cell.", "known_error": "These weren't checked against measurements, and defect levels in a quenched cell's gap can inflate them. In 99 chalcogenide cells the electronic constant was a median 6% above that of a method in VASP, and the static one 9%.", "electronic_dielectric_constant": 8.58, "static_dielectric_constant": 13.1, "mean_born_charges_e": {"Sb": 2.83, "Se": -0.18}}, "run_times": ["r²SCAN+rVV10 relaxation, perturbation theory with a field and Allen–Feldman sums in our DFT code (100 atoms): 774 s on 16 vCPUs (AMD EPYC)."]}